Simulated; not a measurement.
{"formula": "Na4Ni7(PO4)6", "space_group": "Cm", "property": "spontaneous polarisation and its reversal", "method": {"name": "r²SCAN+U (U = 2.4 eV on Ni), by the Berry phase along a path from a relaxed non-polar structure, at 0 K", "program": "The DFT code, with our own scripts for that structure, the path, the branch and the barrier", "known_error": "In our tests on 22 ferroelectric phases, the polarisation at 0 K was typically 28% from the one measured at finite temperature and usually too high, by half or more in all five with barriers under 5 meV per atom. At worst it was 6.6 times the measured one in SrBi₂Ta₂O₉ and 3.5 times in Sn₂P₂S₆, or 1.9 and 2.3 times other published values, which we took up only after seeing those misses. No measurement tests the barrier or the field."}, "notes": ["The polarisation is the change from the reference, a non-polar structure halfway to the reversed crystal, on the one branch that the Berry phase follows over 7 points of a path from there to the crystal, which are interpolated and not relaxed. It is the charge that this route carries, and one that moves other atoms, or turns whole molecules, can give another size or the opposite sign.", "The components add as vectors along the cell's oblique axes, and so aren't projections.", "The reference was relaxed with its symmetry held, and is given with its own axes, origin and order of sites.", "The shifts of the crystal's sites run from the reference to the crystal, and are measured from the mean of the O atoms.", "The reference is the top of the path. Another route could be easier.", "The ideal field comes from the path's steepest slope of the energy against the polarisation, with the whole crystal turning over at once. Real crystals switch at far lower fields, by moving the walls between domains, if they don't break down first.", "References were sought only in the cell of the crystal's magnetic order. An antipolar order that needs a larger cell wasn't tried, and could lie far lower, even below the crystal.", "The remaining notes are on the crystal's structure and ground state.", "In our tests on oxides of divalent Mn or Ni, the gap in r²SCAN with a U was mostly too narrow, by up to 1.8 eV.", "r²SCAN+U can choose the wrong magnetic order, or give one to a crystal that really has none."], "structure": {"cell": {"a": 10.624, "b": 13.968, "c": 6.443, "beta": 104.84}, "sites": [["Na", "2a", 0, 0, 0], ["Na", "2a", 0.3472, 0, 0.0617], ["Na", "4b", 0.1604, 0.3747, -0.0024], ["Ni", "2a", 0.2733, 0, 0.5393], ["Ni", "4b", 0.1034, 0.188, 0.7202], ["Ni", "4b", 0.2728, 0.3752, 0.5374], ["Ni", "4b", 0.4435, 0.194, 0.357], ["P", "2a", 0.5821, 0, 0.5739], ["P", "2a", 0.9605, 0, 0.4966], ["P", "4b", 0.1799, 0.1887, 0.2587], ["P", "4b", 0.3663, 0.1922, 0.8217], ["O", "2a", 0.0698, 0, 0.3873], ["O", "2a", 0.4744, 0, 0.6875], ["O", "2a", 0.7186, 0, 0.7384], ["O", "2a", 0.8211, 0, 0.3436], ["O", "4b", 0.0815, 0.41, 0.4312], ["O", "4b", 0.0851, 0.2029, 0.4005], ["O", "4b", 0.1048, 0.1696, 0.0294], ["O", "4b", 0.2691, 0.1072, 0.7514], ["O", "4b", 0.2695, 0.2804, 0.2884], ["O", "4b", 0.2732, 0.2813, 0.79], ["O", "4b", 0.2813, 0.1063, 0.3286], ["O", "4b", 0.4438, 0.1698, 0.0492], ["O", "4b", 0.4631, 0.2065, 0.6823], ["O", "4b", 0.463, 0.4116, 0.6464]], "relaxed_in": "r²SCAN+U (U = 2.4 eV on Ni)", "starting_structure": "a measured one from the Crystallography Open Database"}, "values": {"spontaneous_polarisation_μC_per_cm2": 15.6, "switching_barrier_upper_bound_meV_per_atom": 6.6, "polar_well_depth_upper_bound_meV_per_atom": 6.6, "ideal_switching_field_upper_bound_MV_per_cm": 9.9, "its_components_along_the_axes_μC_per_cm2": {"a": -16.1, "c": -3.7}, "quanta_between_branches_μC_per_cm2": {"a": 36.8, "c": 22.3}, "shifts_along_the_polarisation_Å": {"Na1": 1.17, "Na2": 0.89, "Na3": 1.16, "Ni1": 0.0, "Ni2": 0.0, "Ni3": 0.0, "Ni4": -0.01, "P1": 0.01, "P2": 0.03, "P3": -0.01, "P4": 0.01, "O1": 0.02, "O2": 0.0, "O3": 0.03, "O4": 0.03, "O5": 0.0, "O6": -0.01, "O7": -0.02, "O8": -0.01, "O9": 0.02, "O10": 0.02, "O11": -0.04, "O12": -0.01, "O13": -0.01, "O14": 0.01}, "reference_band_gap_eV": 3.38, "reference_energy_above_the_crystal_meV_per_atom": 6.6, "reference_structure": {"space_group": "C2/m", "cell": {"a": 10.624, "b": 14.058, "c": 6.449, "beta": 105.26}, "sites": [["Na", "4g", 0, 0.3886, 0], ["Na", "4i", 0.1597, 0, 0.0122], ["Ni", "2c", 0, 0, 0.5], ["Ni", "4h", 0, 0.3744, 0.5], ["Ni", "8j", 0.1699, 0.1913, 0.3186], ["P", "4i", 0.31, 0, 0.5429], ["P", "8j", 0.0945, 0.1907, 0.7813], ["O", "4i", 0.201, 0, 0.6522], ["O", "4i", 0.4488, 0, 0.704], ["O", "8j", 0.0017, 0.2803, 0.7466], ["O", "8j", 0.0046, 0.1069, 0.2877], ["O", "8j", 0.1697, 0.1712, 0.0111], ["O", "8j", 0.1891, 0.2052, 0.6402], ["O", "8j", 0.191, 0.4114, 0.6028]]}}, "ground_state": {"method": "r²SCAN+U", "program": "dft", "energy_above_hull_meV_per_atom": 2, "magnetic_order": "antiferromagnetic"}, "notes_on_the_results": {"notes": ["The path has a gap at every point that was calculated."]}, "run_times": {"this_property": ["r²SCAN+U relaxation (82 atoms, 12 k-points, spin-polarised, 7 steps): 55 s on 16 vCPUs (AMD EPYC).", "r²SCAN+U single point (82 atoms, 45 k-points, spin-polarised): 78 s on 16 vCPUs (AMD EPYC).", "r²SCAN+U single point with band energies, 2 runs (82 atoms, 45 k-points, spin-polarised): 2.0 min (bands at 39 k-points) and 2.4 min (bands at 57 k-points) on 16 vCPUs (AMD EPYC).", "r²SCAN+U single point with Berry-phase polarisation, 7 runs (82 atoms, 18 k-points, spin-polarised): 34 to 59 s each on 16 vCPUs, summing to 5.7 min.", "Together these used 3.3 vCPU-hours."]}}